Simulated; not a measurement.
{"formula": "BiGa2O2(AsO4)", "space_group": "C2/c", "property": "band gap", "method": {"name": "HSE06, without phonons or spin–orbit coupling, but for the values that name the coupling", "program": "dft", "known_error": "In our tests on 56 compounds of Tl, Pb or Bi, HSE06 without spin–orbit coupling missed the measured gap by 0.5 eV on average, and was usually too wide."}, "notes": ["The change that spin–orbit coupling makes to the gap is from HSE06 made self-consistent with it.", "In our tests on 16 gaps under 4 eV, HSE06 with the coupling was 0.2 eV narrower than measured on average, and it can be 1 eV narrower in an ionic crystal.", "Coordinates of k are in the reciprocal axes of the conventional cell."], "values": {"band_gap_eV": 3.44, "gap_type": "direct", "valence_top_at": "zone-boundary point k = (1, 0, 0)", "conduction_bottom_at": "zone-boundary point k = (1, 0, 0)", "least_direct_gap_eV": 3.44, "band_gap_with_spin_orbit_eV": 3.21, "least_direct_gap_with_spin_orbit_eV": 3.21}, "structure": {"cell": {"a": 10.333, "b": 9.871, "c": 5.638, "beta": 103.35}, "sites": [["Bi", "4e", 0, 0.1662, 0.25], ["Ga", "8f", 0.2225, 0.1014, 0.7994], ["As", "4e", 0, 0.6431, 0.25], ["O", "8f", 0.1095, 0.2414, 0.6458], ["O", "8f", 0.1116, 0.3281, 0.1025], ["O", "8f", 0.1661, 0.0193, 0.0472]], "relaxed_in": "r²SCAN", "starting_structure": "a calculated one from the Alexandria database"}, "ground_state": {"method": "r²SCAN", "program": "dft", "energy_above_hull_meV_per_atom": 70, "band_gap_eV": 2.68, "band_gap_with_spin_orbit_eV": 2.46, "magnetic_order": "none"}, "run_times": {"this_property": ["HSE06 single point with band energies (20 atoms, 36 k-points, bands at 4 k-points): 27 s on 16 vCPUs (AMD EPYC).", "HSE06 single point (20 atoms, 12 k-points): 12 s on 16 vCPUs (AMD EPYC).", "HSE06+SOC single point (20 atoms, 12 k-points): 88 s on 16 vCPUs (AMD EPYC).", "Together these used 34 vCPU-minutes."]}}